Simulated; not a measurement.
{"formula": "CoAuTe2", "space_group": "R-3m", "property": "magnetic ground state among collinear orders", "method": {"name": "r²SCAN", "program": "dft", "known_error": "On metals of V to Ni other than oxides and halides in our tests, it told rightly whether a magnet has a net moment or is an antiferromagnet in 82 of 96, made strong magnets' net moments 14% too large on average, and gave moments to 13 of 22 that have no magnetic order. Its competing phases and elements may have used any of our builds. Put on one zero, their energies agreed within 0.13 meV per atom in nine of ten, but about one magnetic run in fifty ended in another state."}, "notes": ["The moments are spins alone, and a site's is that within a sphere whose radius is about 0.4 of its atom's shortest bond.", "The values with spin–orbit coupling rest on a further run, with no atom moved and the spins started along c. All the others leave it out.", "The polarisation is averaged over about 0.1 eV.", "This is the lowest state found from six collinear starts."], "caution": "Some of these results are doubtful; see the notes after them.", "structure": {"cell": {"a": 3.817, "c": 23.306}, "sites": [["Co", "3a", 0, 0, 0], ["Au", "3b", 0, 0, 0.5], ["Te", "6c", 0, 0, 0.3886]], "relaxed_in": "r²SCAN", "starting_structure": "a calculated one from the Alexandria database"}, "values": {"magnetic_order": "ferromagnetic", "kind_of_order_is_decided_in_this_method": false, "net_moment_μB_per_formula_unit": 0.05, "magnetisation_T": 0.006, "site_moments_μB": {"Co": 0.1}, "spin_polarisation_at_fermi_level_percent": 36, "with_spin_orbit": {"sizes_of_spin_moments_μB": {"Co": 0.16}, "net_spin_moment_μB_per_formula_unit": 0.09}, "without_it_on_the_same_k_points": {"sizes_of_spin_moments_μB": {"Co": 0.0}, "net_spin_moment_μB_per_formula_unit": 0.0}}, "ground_state": {"method": "r²SCAN", "program": "dft", "energy_above_hull_meV_per_atom": 69}, "notes_on_the_results": {"notes": ["Its moments are too faint for the states to be ranked, so the kind of order isn't decided.", "DFT often gives a metal weak moments that the real one lacks, so this one's may not be real."]}}